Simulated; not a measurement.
{"formula": "Ba3CrTi2O9", "space_group": "C2/m", "property": "Bader charges", "method": {"name": "r²SCAN+U (U = 1 eV on Cr and 1.4 eV on Ti), with Bader's analysis of the density", "program": "our DFT code", "known_error": "In our tests on over 100 crystals, our DFT code's and VASP's mean charges of an element differed by 0.01 e in the median, and by about 0.3 e at most, in perchlorates, where our DFT code's match a calculation with all the electrons."}, "notes": ["Sites are numbered by element in the order of the structure's list, and are given only where an element's atoms differ by 0.05 e or more.", "A Bader charge is not an oxidation state: in a salt it's usually smaller, and in an alloy it also counts how the atoms share the space.", "Our own script averages the atoms' charges, and gives any maximum of the density on a bond between two like atoms of a non-metal or metalloid to those atoms.", "The remaining notes are on the crystal's structure and ground state.", "r²SCAN+U can choose the wrong magnetic order, or give one to a crystal that really has none.", "With a U, an order of the d orbitals can distort a crystal far more than it really does."], "structure": {"cell": {"a": 9.765, "b": 5.601, "c": 6.883, "beta": 90.5}, "sites": [["Ba", "2a", 0, 0, 0], ["Ba", "4i", 0.3336, 0, 0.6647], ["Cr", "2c", 0, 0, 0.5], ["Ti", "4i", 0.3311, 0, 0.168], ["O", "2b", 0, 0.5, 0], ["O", "4e", 0.25, 0.25, 0], ["O", "4i", 0.1705, 0, 0.3314], ["O", "8j", 0.0802, 0.2438, 0.6626]], "relaxed_in": "r²SCAN+U (U = 1 eV on Cr and 1.4 eV on Ti)", "starting_structure": "a calculated one from the Alexandria database"}, "values": {"mean_charges_e": {"Ba": 1.57, "Cr": 2.07, "Ti": 2.35, "O": -1.28}, "charges_of_unlike_sites_e": {"O1": -1.32, "O2": -1.3, "O3": -1.28, "O4": -1.26}, "mean_basin_volumes_Å3": {"Ba": 19.9, "Cr": 7.0, "Ti": 7.0, "O": 11.9}}, "ground_state": {"method": "r²SCAN+U", "program": "our DFT code", "energy_above_hull_meV_per_atom": 42, "magnetic_order": "antiferromagnetic"}, "notes_on_the_results": {"notes": ["The remaining notes are on the crystal's structure and ground state.", "The crystal's structure is within 0.1 Å of space group P-3m1.", "The crystal's relaxation began in space group P-3m1 with 15 atoms in the primitive cell, and didn't keep that symmetry.", "In our tests on oxides of tetravalent or pentavalent Cr, so narrow a gap in r²SCAN with a U was typically a quarter of HSE06's. So it may be several times too narrow, though the only one that we could set against measurement was too wide."]}, "run_times": {"this_property": ["Our DFT code, r²SCAN+U single point with Bader charges (30 atoms, 240 k-points, spin-polarised): 2.7 min on 16 vCPUs (AMD EPYC)."]}}